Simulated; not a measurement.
{"formula": "NaHgPO4", "space_group": "Cmcm", "property": "surface energy and band edges", "of": {"face": "(1 0 0)", "termination": "O, with NaHgPO2 at 1.26 Å beneath it as cut"}, "method": {"name": "r²SCAN on a slab, with HSE06 for the band edges that are marked so", "program": "dft", "known_error": "In our tests on ten faces, ionisation energies were on average 0.4 eV off in HSE06 and 0.8 in r²SCAN, and up to 1.1 and 1.7 too low (MgO), and seven faces' affinities 0.3 and 0.4 eV off on average, and up to 0.9 and 1.2; the surface energy is untested."}, "notes": ["The band edges are the crystal's own, and leave out the face's states in the gap.", "The cut breaks 13.2 Na–O (2.36 Å) bonds per nm², for the two new faces together.", "The slab is bare and stoichiometric. A learned potential (PET-OMat) chose its cut and starting positions, from which r²SCAN relaxed it, with its middle held. A reconstruction may have been missed.", "The values leave out spin–orbit coupling.", "The remaining notes are on the crystal's structure and ground state.", "The gap in r²SCAN is typically 20 to 30% too narrow, by our tests."], "structure": {"cell": {"a": 5.858, "b": 9.394, "c": 6.464}, "sites": [["Na", "4a", 0, 0, 0], ["Hg", "4c", 0, 0.3059, 0.25], ["P", "4c", 0, 0.6391, 0.25], ["O", "8f", 0, 0.254, 0.5645], ["O", "8g", 0.2151, 0.5468, 0.25]], "relaxed_in": "r²SCAN", "starting_structure": "a calculated one from the Materials Project", "slab": {"atoms": 84, "thickness_A": 17.6, "surface_cell": {"a": 6.46, "b": 9.39, "gamma": 90.0}}}, "values": {"surface_energy_J_per_m2": 0.54, "ionisation_energy_eV": 7.04, "electron_affinity_eV": 4.84, "ionisation_energy_hse06_eV": 7.75, "electron_affinity_hse06_eV": 4.44, "gap_at_face_eV": 2.0, "filled_surface_states_above_valence_top_eV": 0.21, "tensile_surface_stress_averaged_over_directions_N_per_m": 0.5, "outer_atoms_move_out_from_slab_middle_A": {"O": -0.07}}, "ground_state": {"method": "r²SCAN", "program": "dft", "energy_above_hull_meV_per_atom": 0, "magnetic_order": "none"}, "run_times": {"this_property": ["The learned potential PET-OMat, first guess at the structure, which DFT may not use (14 atoms): 10 s on 4 vCPUs (AMD EPYC).", "The learned potential PET-OMat, screening and relaxations of candidate slabs, 3 runs (at most 128 atoms): from 1.9 min (1 face) to 7.8 min (13 faces) on 16 vCPUs, summing to 14 min.", "r²SCAN relaxation in a fixed cell, 4 runs (cell with vacuum): from 16 s (70 atoms, 9 k-points, 6 steps) to 93 s (84 atoms, 6 k-points, 10 steps) on 16 vCPUs, summing to 2.8 min.", "r²SCAN relaxation in a fixed cell (56 atoms, 6 k-points, cell with vacuum, 6 steps): 66 s on 4 vCPUs (Intel Xeon 6975P-C).", "r²SCAN single point, 4 runs (cell with vacuum): from 24 s (42 atoms, 16 k-points) to 77 s (70 atoms, 16 k-points) on 16 vCPUs (Intel Xeon), summing to 3.2 min.", "r²SCAN single point, 6 runs: from 10 s (14 atoms, 96 k-points) to 46 s (42 atoms, 6 k-points, cell with vacuum) on 4 vCPUs, summing to 2.5 min.", "r²SCAN single point with band energies, 2 runs (cell with vacuum): 37 s (84 atoms, 12 k-points, bands at 14 k-points) and 41 s (70 atoms, 16 k-points, bands at 22 k-points) on 16 vCPUs (AMD EPYC).", "r²SCAN single point with band energies (14 atoms, 48 k-points, bands at 1 k-point): 12 s on 4 vCPUs (Intel Xeon).", "HSE06 single point with band energies (14 atoms, 48 k-points, bands at 2 k-points): 16 s on 16 vCPUs (AMD EPYC).", "HSE06 single point, 2 runs (cell with vacuum): 41 s (56 atoms, 4 k-points) and 59 s (42 atoms, 6 k-points) on 16 vCPUs.", "Together these used 6.4 vCPU-hours.", "These runs were for 3 cuts of its faces together."]}}